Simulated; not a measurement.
{"formula": "BeGeN2", "space_group": "I-42d", "property": "lattice thermal conductivity", "of": {"temperature_K": 300}, "method": {"name": "the phonons' Boltzmann equation with three-phonon, four-phonon and isotope scattering, and wave-like tunnelling between branches, on forces from r²SCAN", "program": "The DFT code, phono3py 4.13 and FourPhonon 1.3, with our own scripts for the force constants", "known_error": "In our test of r²SCAN near 300 K on 44 crystals that are bonded in three dimensions, it lay typically 13% above single crystals' measured values and 50% above polycrystals', and one in ten was off by a factor of 2."}, "notes": ["The crystal is taken as perfectly ordered, and any mixing of its elements on one kind of site, as in a solid solution, would usually lower the conductivity, and greatly if their masses differ widely.", "The conductivity is a mean over directions, for the perfect lattice as it is at 0 K, whether or not that survives to this temperature.", "The force constants were fitted to the forces in 140 randomly displaced supercells, with Born charges found by perturbation theory with r²SCAN.", "The strongest bonds set the cubic forces' share, which says little of a loosely held atom.", "The carriers' medians are weighted by the heat that each mode carries, and that of the free path needn't be the product of the other two. These medians follow whichever modes still carry the heat, so more scattering can raise them.", "Branches are counted from the lowest at each wavevector.", "The phonons' mesh has 1,210 wavevectors, and a listed mode's share of the heat is that of all its equivalent wavevectors together. The modes nearest Γ also stand for the longer waves that the mesh misses, so their shares, and those of the lowest frequencies, depend on the mesh.", "The grains' walls are taken to scatter every phonon. The values by axis within one grain have the bulk crystal's tunnelling.", "Wavevectors q are in the reciprocal axes of the conventional cell.", "The remaining notes are on the crystal's structure and ground state.", "The gap in r²SCAN is typically 20 to 30% too narrow, by our tests."], "structure": {"cell": {"a": 4.177, "c": 8.429}, "sites": [["Be", "4a", 0, 0, 0], ["Ge", "4b", 0, 0, 0.5], ["N", "8d", 0.2321, 0.25, 0.125]], "relaxed_in": "r²SCAN", "starting_structure": "a calculated one from the Alexandria database"}, "values": {"conductivity_W_per_m_K": 79, "conductivity_by_axis_W_per_m_K": {"a": 74, "b": 74, "c": 88}, "isotopically_pure_conductivity_W_per_m_K": 95, "conductivity_in_100_nm_grains_W_per_m_K": 25, "conductivity_by_axis_within_one_100_nm_grain_W_per_m_K": {"a": 24, "b": 24, "c": 28}, "frequency_below_which_heat_is_carried_in_100_nm_grains_cm-1": {"50%": 156, "90%": 445}, "percent_of_heat_by_the_lowest_three_branches_in_100_nm_grains": 75, "lattice_thermal_diffusivity_mm2_per_s": 30, "isochoric_heat_capacity_MJ_per_m3_K": 2.63, "heat_carriers": {"median_free_path_nm": 260, "median_speed_km_per_s": 4.9, "median_lifetime_ps": 51, "percent_of_heat_capacity_that_carries_half_the_heat": 1.2}, "frequency_below_which_heat_is_carried_cm-1": {"50%": 116, "90%": 212}, "percent_of_heat_by_frequency_cm-1": {"0 to 50": 10, "50 to 100": 30, "100 to 150": 34, "150 to 200": 15, "200 to 250": 4, "250 to 300": 2, "over 300": 4}, "percent_of_heat_by_branch": {"1": 41, "2": 20, "3": 29, "4": 3, "5": 1, "6": 1, "7 to 24": 4}, "modes_that_carry_the_most_heat": [{"branch": 3, "at": "q = (1/11, 0, 0)", "equivalent_wavevectors": 4, "frequency_cm-1": 59, "speed_km_per_s": 8.1, "lifetime_ps": 240, "percent_of_heat": 6.4}, {"branch": 1, "at": "q = (1/11, 0, 1/5)", "equivalent_wavevectors": 8, "frequency_cm-1": 49, "speed_km_per_s": 4.5, "lifetime_ps": 360, "percent_of_heat": 5.5}, {"branch": 3, "at": "q = (1/11, 0, 1/5)", "equivalent_wavevectors": 8, "frequency_cm-1": 100, "speed_km_per_s": 8.8, "lifetime_ps": 66, "percent_of_heat": 3.8}, {"branch": 3, "at": "q = (0, 0, 1/5)", "equivalent_wavevectors": 2, "frequency_cm-1": 68, "speed_km_per_s": 8.4, "lifetime_ps": 210, "percent_of_heat": 3.4}, {"branch": 1, "at": "q = (1/11, 1/11, 0)", "equivalent_wavevectors": 4, "frequency_cm-1": 43, "speed_km_per_s": 4.2, "lifetime_ps": 320, "percent_of_heat": 2.1}, {"branch": 1, "at": "q = (2/11, 1/11, 1/5)", "equivalent_wavevectors": 16, "frequency_cm-1": 87, "speed_km_per_s": 4.7, "lifetime_ps": 82, "percent_of_heat": 2.0}, {"branch": 3, "at": "q = (1/11, 1/11, 0)", "equivalent_wavevectors": 4, "frequency_cm-1": 94, "speed_km_per_s": 8.7, "lifetime_ps": 71, "percent_of_heat": 1.9}, {"branch": 3, "at": "q = (1/11, 1/11, 1/5)", "equivalent_wavevectors": 8, "frequency_cm-1": 125, "speed_km_per_s": 8.9, "lifetime_ps": 32, "percent_of_heat": 1.6}], "heat_capacity_weighted_anharmonic_linewidth_percent_of_frequency": 0.23, "cubic_forces_at_classical_thermal_displacements_percent_of_harmonic": 12, "four_phonon_percent_of_heat_carrying_phonons_scattering": 1, "tunnelling_percent_of_conductivity": 0}, "ground_state": {"method": "r²SCAN", "program": "dft", "energy_above_hull_meV_per_atom": 0, "magnetic_order": "none"}, "notes_on_the_results": {"notes": ["The conductivity would be 1% higher without four-phonon scattering, and unchanged in the relaxation-time approximation.", "Our own correction for the longest sound waves, which phono3py's mesh samples poorly, gives 13% of the conductivity.", "By the fitted force constants, the lowest optical mode at Γ is 267 cm⁻¹, moving the atoms mostly perpendicular to c, with 90% of its kinetic energy on Ge; and the lowest mode of the waves that double the cell, at q = (1/2, 0, 1/2), is 165 cm⁻¹, with 86% of its kinetic energy on Ge and 13% on N.", "A separate calculation of its harmonic spectrum, by frozen waves, found no imaginary mode at its own wavevectors."]}, "run_times": {"this_property": ["Drawing of randomly displaced supercells: 1 s on 4 vCPUs (AMD EPYC).", "r²SCAN single point, 144 runs: from 7 s (24 atoms, 18 k-points) to 20 s (40 atoms, 16 k-points) on 4 vCPUs (AMD EPYC), summing to 28 min.", "r²SCAN DFPT permittivity and Born charges with their ground state (8 atoms, 128 k-points, further k-points of its own for the field's response): 12 s on 4 vCPUs (AMD EPYC).", "phono3py and FourPhonon, phonon Boltzmann transport with three-phonon scattering and randomly sampled four-phonon processes, after a fit of force constants to given forces (8 atoms, 1,210 three-phonon q-points): 4.2 min on 16 vCPUs (AMD EPYC).", "Together these used 3.0 vCPU-hours."]}}